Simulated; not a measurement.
{"series": "adsorption of a growth species, as the crystal changes (reaction: As₄(g) → As₄*; face: (111)B-2×2; cover: none)", "what_changes": "the crystal", "about": "These values are gathered from the members' own records, and the series may have further members that aren't given here. A pair of members is compared in the methods that have both. The methods disagree on it if two put it in opposite orders, each by more than any stated margin, and it's otherwise too close to tell if one is within that margin. Signs are counted likewise. A percentage is null where the mean size is within the margin. Agreement between methods doesn't show that they're right.", "quantities": [{"quantity": "the adsorption energy, in eV", "methods_and_checks": ["Plane-wave PAW DFT on slabs in the DFT code, with no zero-point terms. A learned potential proposed the structures, r²SCAN+rVV10 converged them, and any other method is a single point on those. This sort of step hasn't been checked against measurements. Where 17 of our saddles' energies from the gas were set against experiments, mostly for small molecules on silicon and metals, r²SCAN+rVV10 was off by 0.38 eV on average (70% of their mean size), and too low in 16. On the same structures the error was 0.30 eV (55%) in rev-vdW-DF2, 0.28 eV (51%) in RPBE. RPBE has no dispersion term, so can put a state that dispersion binds, as it does a large adsorbed molecule, far too high. The methods' agreement is therefore also counted without it."], "members": [{"member": "GaAs", "r²SCAN+rVV10": -0.54, "HSE06-D3(BJ)": -0.97, "rev-vdW-DF2": -0.53, "RPBE": 0.27, "ωB97M-V": -0.62}, {"member": "InAs", "r²SCAN+rVV10": -0.55, "HSE06-D3(BJ)": -0.95, "rev-vdW-DF2": -0.53, "RPBE": 0.22, "ωB97M-V": -0.63}], "agreement": {"margin": 0.03, "all methods but RPBE": {"on_each_member's_sign": {"agree": 2, "disagree": 0}, "on_each_pair's_order": {"agree": 0, "disagree": 0, "too_close_to_tell": 1}}, "all methods": {"on_each_member's_sign": {"agree": 0, "disagree": 2}, "on_each_pair's_order": {"agree": 0, "disagree": 0, "too_close_to_tell": 1}}, "HSE06-D3(BJ) against r²SCAN+rVV10": {"on_each_member's_sign": {"agree": 2, "disagree": 0}, "on_each_pair's_order": {"agree": 0, "disagree": 0, "too_close_to_tell": 1}, "mean_difference": -0.415, "mean_absolute_difference_as_percent_of_the_mean_size": 76.1, "mean_absolute_difference_in_changes_between_members_as_percent_of_their_mean_size": null}, "rev-vdW-DF2 against r²SCAN+rVV10": {"on_each_member's_sign": {"agree": 2, "disagree": 0}, "on_each_pair's_order": {"agree": 0, "disagree": 0, "too_close_to_tell": 1}, "mean_difference": 0.015, "mean_absolute_difference_as_percent_of_the_mean_size": 2.8, "mean_absolute_difference_in_changes_between_members_as_percent_of_their_mean_size": null}, "ωB97M-V against r²SCAN+rVV10": {"on_each_member's_sign": {"agree": 2, "disagree": 0}, "on_each_pair's_order": {"agree": 0, "disagree": 0, "too_close_to_tell": 1}, "mean_difference": -0.08, "mean_absolute_difference_as_percent_of_the_mean_size": 14.7, "mean_absolute_difference_in_changes_between_members_as_percent_of_their_mean_size": null}, "RPBE against r²SCAN+rVV10": {"on_each_member's_sign": {"agree": 0, "disagree": 2}, "on_each_pair's_order": {"agree": 0, "disagree": 0, "too_close_to_tell": 1}, "mean_difference": 0.79, "mean_absolute_difference_as_percent_of_the_mean_size": 145.0, "mean_absolute_difference_in_changes_between_members_as_percent_of_their_mean_size": null}}}]}